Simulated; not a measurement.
{"formula": "Li2CeThTe4", "space_group": "P2/m", "property": "Bader charges", "method": {"name": "r²SCAN+rVV10, with Bader's analysis of the density", "program": "our DFT code", "known_error": "In our tests on over 100 crystals, our DFT code's and VASP's mean charges of an element differed by 0.01 e in the median, and by about 0.3 e at most, in perchlorates, where our DFT code's match a calculation with all the electrons."}, "notes": ["A Bader charge is not an oxidation state: in a salt it's usually smaller, and in an alloy it also counts how the atoms share the space.", "Our own script averages the atoms' charges, and gives any maximum of the density on a bond between two like atoms of a non-metal or metalloid to those atoms.", "Electrons between the atoms, as in an electride, count as an atom's unless the density has a maximum there.", "The values leave out spin–orbit coupling.", "The remaining notes are on the crystal's structure and ground state.", "r²SCAN leaves the 4f electron of trivalent Ce at the Fermi level, which can make an insulator a metal. A partly filled 4f shell has several states in r²SCAN, and a calculation can end in one that is up to 0.1 eV per atom above the lowest.", "r²SCAN+rVV10 can give a metal moments that are too large, or that the real one lacks, and can choose the wrong order."], "caution": "The crystal's structure or ground state is in some doubt; see the notes after the results.", "structure": {"cell": {"a": 7.559, "b": 4.389, "c": 7.646, "beta": 109.47}, "sites": [["Li", "1a", 0, 0, 0], ["Li", "1f", 0, 0.5, 0.5], ["Ce", "1e", 0.5, 0.5, 0], ["Th", "1g", 0.5, 0, 0.5], ["Te", "2m", 0.233, 0, 0.7398], ["Te", "2n", 0.2326, 0.5, 0.2476]], "relaxed_in": "r²SCAN+rVV10", "starting_structure": "a calculated one from the Alexandria database"}, "values": {"mean_charges_e": {"Li": 0.91, "Ce": 1.6, "Th": 1.9, "Te": -1.33}, "mean_basin_volumes_Å3": {"Li": 4.3, "Ce": 22.9, "Th": 25.0, "Te": 45.7}}, "ground_state": {"method": "r²SCAN+rVV10", "program": "our DFT code", "energy_above_hull_meV_per_atom": 55, "magnetic_order": "antiferromagnetic", "kind_of_order_is_decided_in_this_method": false}, "notes_on_the_results": {"notes": ["The remaining notes are on the crystal's structure and ground state.", "The magnetic order is undecided, since the states that were compared may fill their orbitals differently."]}, "run_times": {"this_property": ["Our DFT code, r²SCAN+rVV10 single point with Bader charges (16 atoms, 210 k-points, spin-polarised): 2.9 min on 16 vCPUs (Intel Xeon)."]}}